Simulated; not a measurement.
{"formula": "ScRuSb2", "space_group": "P4/nmm", "property": "optical response and colour of a metal", "method": {"name": "r²SCAN", "program": "dft", "known_error": "In our tests on 21 metals, its reflectance near 633 nm missed the measured one by 4 percentage points in the median, but by 19 to 28 in copper, TiN and AuAl₂, and in an earlier test by 38 in VN."}, "notes": ["The spectrum is that of independent particles, without local fields or spin–orbit coupling. The free electrons' damping isn't calculated, but taken as 0.1 eV. The transitions between bands are smeared by 0.1 eV, and their lifetimes, which would smooth peaks and dips, are left out.", "A reflectance is a flat surface's at normal incidence, and the colour is that of its mirror reflection in daylight. They and ε are means over polarisations. The film is free-standing and has that mean ε, and the sunlight is AM1.5G. The sphere is far smaller than the wavelength, and a value for a range is a mean over photon energy.", "The lowest plasmon is taken as the first energy at which ε₁ rises through zero with an ε₂ under 2, or under 5 if that zero is sharp. The strongest peak of energy loss can lie far higher. Over 8 eV ε₁ often grazes zero, so the plasmon can be many eV wide, and another zero could have counted. Its energy hasn't been tested against measurement."], "values": {"unscreened_plasma_energy_of_free_electrons_eV": 4.97, "least_unscreened_plasma_energy_over_polarisations_eV": 3.18, "polarisation_of_plasmon_and_onset": "across c", "lowest_plasmon_eV": 17.83, "interband_onset_eV": null, "reflectance_percent": {"450 nm": 53, "550 nm": 55, "633 nm": 55, "650 nm": 54}, "permittivity_at_633_nm": {"ε1": -2.6, "ε2": 19}, "interband_ε2": {"0.5 eV": 102, "0.75 eV": 58, "1 eV": 31, "1.25 eV": 23, "1.5 eV": 21, "2 eV": 19, "3 eV": 13, "5 eV": 8.2}, "plasmonic_quality_−ε1/ε2_at_633_nm": 0.14, "colour_CIELAB": {"L*": 79, "a*": 1, "b*": 2, "C*": 2}, "sunlight_absorbed_by_an_opaque_piece_percent": 37, "daylight_through_a_10_nm_film_percent": 25, "width_of_hyperbolic_range_eV": 0.0, "absorption_of_a_small_sphere_in_water_um2_per_um3": {"400 to 700 nm": 16, "700 to 1350 nm": 5.8}, "mean_interband_ε2_from_800_to_2500_nm": 40}, "structure": {"origin_choice": 2, "cell": {"a": 4.324, "c": 9.025}, "sites": [["Sc", "2c", 0.25, 0.25, 0.2369], ["Ru", "2a", 0.75, 0.25, 0], ["Sb", "2b", 0.75, 0.25, 0.5], ["Sb", "2c", 0.25, 0.25, 0.8378]], "relaxed_in": "r²SCAN", "starting_structure": "a calculated one from the Alexandria database"}, "ground_state": {"method": "r²SCAN", "program": "dft", "energy_above_hull_meV_per_atom": 122, "magnetic_order": "none"}, "notes_on_the_results": {"notes": ["The free electrons' plasma energy is 4.97 eV (5.7 across c and 3.2 along c). The plasmon is given for light polarised across c, where the crystal conducts best. With the transitions between bands, the lowest plasmon lies at 17.83 eV, where that polarisation's ε₁ rises through zero and ε₂, with the free electrons' part, is 0.42.", "For light polarised across c, the ε₂ of the transitions between bands is already over 1 at 0.3 eV, the lowest energy that is looked at, so no onset is given. A clear window, in which it stays under 1 just above the plasmon, is looked for only where the plasmon lies under 5 eV.", "At 633 nm, by axis, ε is −6.7 + 21i across c and 5.7 + 14i along c. Depending on the polarisation, it reflects 61% across c and 42% along c, a contrast of 19 points.", "The absorption of a small sphere of it in water has no strong, clear peak between 0.5 and 5 eV, but rises to 61 μm² per μm³ by 5 eV. The sphere's plasmon needs ε₁ near −3.5 and a small ε₂.", "From 1.64 eV to 4.02 eV, ε₁ is negative for one polarisation and positive for another, and that is the widest of several such stretches. But to count as hyperbolic it has to be larger in size than ε₂ in both, and no such range is 0.05 eV wide. Within that stretch it comes nearest at 2.04 eV, where ε is −8.1 + 21i across c and 5.7 + 15i along c."]}, "run_times": {"this_property": ["r²SCAN single point with independent-particle optics (8 atoms, 384 k-points, 192-point k-mesh for the optics, 127 bands, k·p interpolation between the k-points): 99 s on 4 vCPUs (Intel Xeon)."]}}